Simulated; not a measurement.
{"material": "amorphous Cu₅₈Zr₄₂", "nominal_atomic_percent": {"Cu": 58.0, "Zr": 42.0}, "how_its_cells_were_made": "The learned potential PET-MAD-S 1.6 cooled 6 melts of about 100 atoms (starting temperature 1600 to 2000 K) at 13 to 16 K/ps, with its pressure corrected to DFT's, to 45% of their starting temperature, and then to 300 K in a few ps. VASP, in r²SCAN at one k-point, without spin, then relaxed each glass's atoms and volume at 0 K. So fast a quench leaves more disorder than a real glass has, and the composition may really crystallise or unmix.", "cell": "Number 3 of 6. One cell's values scatter about the glass's.", "atoms_in_the_cell": {"Cu": 58, "Zr": 42}, "structure": {"method": "A learned potential's quench, relaxed in r²SCAN by VASP.", "cubic_cell_side_angstrom": 11.81, "positions_angstrom": {"Cu": [[11.04, 2.5, 6.08], [6.78, 3.78, 3.48], [10.74, 10.8, 2.78], [2.87, 11.42, 11.63], [2.07, 3.03, 2.19], [10.8, 3.62, 1.89], [8.48, 5.06, 7.12], [0.29, 2.83, 8.27], [5.38, 4.65, 7.97], [1.24, 8.23, 0.75], [0.32, 7.09, 8.01], [5.66, 5.68, 2.46], [4.15, 4.38, 10.44], [1.24, 11.25, 3.85], [7.92, 1.69, 9.46], [4.61, 7.09, 6.97], [7.07, 6.89, 8.07], [9.72, 3.38, 8.35], [10.24, 1.13, 1.27], [0.65, 1.97, 0.59], [7.98, 10.89, 5.42], [8.19, 10.78, 9.64], [9.96, 0.45, 10.72], [10.07, 8.61, 8.29], [6.63, 10.61, 3.35], [4.49, 6.76, 4.42], [3.86, 9.57, 6.7], [8.56, 2.36, 2.48], [1.72, 3.45, 6.15], [3.72, 4.64, 1.01], [9.2, 1.33, 5.26], [10.56, 10.01, 10.35], [6.69, 0.68, 1.74], [7.73, 6.53, 3.53], [2.7, 9.88, 2.05], [1.52, 3.32, 10.35], [10.4, 8.88, 0.89], [4.81, 11.02, 1.5], [11.45, 8.34, 6.09], [4.83, 6.53, 9.32], [2.48, 1.79, 4.29], [9.66, 6.22, 8.84], [8.05, 9.58, 7.5], [8.14, 1.71, 0.03], [2.66, 2.24, 8.46], [9.9, 5.63, 11.26], [4.52, 1.62, 2.6], [1.43, 9.79, 10.47], [2.79, 6.42, 11.03], [1.64, 9.87, 5.77], [3.69, 4.99, 6.05], [8.76, 0.06, 3.24], [11.69, 5.01, 9.56], [2.37, 0.57, 2.06], [10.96, 6.63, 4.53], [6.44, 9.25, 0.01], [3.33, 8.85, 4.18], [7.99, 7.58, 1.2]], "Zr": [[10.62, 10.76, 5.48], [0.5, 8.71, 3.38], [2.69, 8.03, 8.75], [0.33, 10.94, 0.76], [9.37, 4.18, 4.37], [11.6, 1.63, 3.55], [5.18, 2.27, 9.21], [10.54, 6.47, 1.97], [2.85, 6.79, 2.27], [4.02, 3.99, 3.66], [6.35, 5.37, 5.58], [11.23, 5.04, 6.78], [2.08, 7.1, 5.74], [6.16, 8.84, 5.5], [8.41, 8.09, 10.47], [3.44, 2.06, 11.77], [2.38, 4.97, 8.41], [8.52, 10.8, 0.74], [11.64, 7.54, 10.55], [10.02, 0.6, 8.02], [5.59, 6.38, 11.73], [0.98, 4.93, 0.52], [5.56, 8.41, 2.42], [8.97, 7.36, 6.07], [0.81, 0.69, 9.92], [6.67, 1.37, 4.37], [3.8, 9.0, 11.5], [6.07, 3.12, 0.71], [6.21, 11.75, 7.29], [1.33, 0.75, 6.61], [7.49, 2.73, 6.98], [0.36, 10.06, 8.1], [0.85, 4.73, 3.89], [10.39, 3.03, 10.89], [8.14, 4.8, 1.31], [4.45, 2.29, 6.29], [5.73, 9.09, 8.91], [7.55, 4.64, 9.83], [3.99, 11.36, 4.42], [8.87, 8.93, 3.39], [5.96, 11.78, 10.78], [3.5, 11.22, 8.84]]}}, "density": {"method": "The volume that VASP's r²SCAN gave after the learned potential's quench.", "known_error": "Against 31 measured amorphous metals it was 3% high on average, and its root-mean-square error in a change was 9%.", "g_per_cm3": 7.58}, "resistivity": {"method": "Calculated by the Kubo–Greenwood formula, in r²SCAN without spin, by our plane-wave PAW DFT code, at 500 eV on a shifted 3×3×3 mesh. The formula's delta function is broadened to a half-width of 0.1 eV at 1/e of its height. The conductivity is averaged over the axes. The structure is VASP's relaxed one, with no thermal motion, so the temperature enters only by the Fermi function. Spin–orbit coupling, localisation beyond the cell, and a real sample's impurities, voids and surfaces are left out.", "known_error": "It narrowly missed our bar on 93 measured amorphous metals with under 40% of Mn, Fe and Co. It was about 10% low on average, and the root-mean-square error of the logarithm was 26% (32% among films), against 53% for one constant. By a split made afterwards, the 71 that are based on transition metals give 21% against 28%, with 83% of clearly different pairs in the right order, where our bar is 85%. All ten that measure over 300 µΩ cm came out at 0.4 to 0.7 of that. Only one of the 93 held nitrogen, and none was a boride or phosphide of an early transition metal.", "at_300_k_microohm_cm": 180.0, "at_other_broadenings_microohm_cm": {"0.05 eV": 192.0, "0.2 eV": 170.0, "0.4 eV": 165.0}, "notes_on_the_results": {"cautions": ["Among the checked alloys that were calculated at 100 to 200 µΩ cm, one constant did as well as this method (22%), so a small difference from another such alloy may not be real."]}}, "density_of_states": {"method": "Our sums over the same levels, in r²SCAN without spin, by our plane-wave PAW DFT code, each broadened by exp(−x²/s²) with s = 0.15 eV, and counting both spins.", "known_error": "It wasn't checked against measurements. A measured Sommerfeld coefficient is larger than the bare one, by the electrons' coupling to vibrations and spins.", "at_the_fermi_level_per_ev_and_atom": 0.75}, "run_times": ["r²SCAN ground state and Kubo–Greenwood sums in our DFT code (100 atoms): 325 s on 16 vCPUs (AMD EPYC)."]}